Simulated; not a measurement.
{"formula": "C2H10N12O", "space_group": "P-1", "property": "spin–orbit splittings at the band edges", "method": {"name": "r²SCAN with spin–orbit coupling", "program": "dft", "known_error": "In our tests on 11 semiconductors with no atom heavier than tellurium, r²SCAN's split-off energies were typically 5% under the measured ones (in Carrier and Wei, arXiv:cond-mat/0403409), while its gaps are usually too narrow, and its spin splittings have had only one test against measurement (Sakano et al., arXiv:1205.3005)."}, "notes": ["The bands, and so the gap, were made self-consistent with spin–orbit coupling, with no atom moved.", "The crystal has an inversion, which with time reversal keeps every level twofold, so no band's spins are split.", "Coordinates of k are in the reciprocal axes of the conventional cell.", "The remaining notes are on the crystal's structure and ground state.", "In a crystal of molecules, the gap in r²SCAN+rVV10 was typically 35 to 45% narrower than by G₀W₀ in our tests."], "values": {"r²SCAN_gap_without_the_coupling_eV": 3.68, "r²SCAN_gap_with_the_coupling_eV": 3.68, "valence_top_at": "near k = (0.5, 0.44, 0.46)", "conduction_bottom_at": "Γ", "valence_spin_splitting_meV": 0, "valence_spin_splitting_coefficient_α_eV_Å": 0, "conduction_spin_splitting_meV": 0, "conduction_spin_splitting_coefficient_α_eV_Å": 0}, "structure": {"cell": {"a": 3.568, "b": 8.309, "c": 14.297, "alpha": 76.05, "beta": 82.04, "gamma": 87.72}, "sites": [["C", "2i", 0.0529, 0.2432, 0.1942], ["C", "2i", 0.1309, 0.2609, 0.2872], ["H", "2i", 0.0466, 0.1872, 0.6461], ["H", "2i", 0.2645, 0.1419, 0.934], ["H", "2i", 0.2225, 0.6121, 0.185], ["H", "2i", 0.3066, 0.1671, 0.74], ["H", "2i", 0.3576, 0.44, 0.8698], ["H", "2i", 0.3176, 0.6604, 0.0608], ["H", "2i", 0.3611, 0.8851, 0.1398], ["H", "2i", 0.3958, 0.0337, 0.6673], ["H", "2i", 0.4042, 0.751, 0.4602], ["H", "2i", 0.4586, 0.6228, 0.3872], ["O", "2i", 0.0977, 0.4636, 0.7177], ["N", "2i", -0.0028, 0.8638, 0.9233], ["N", "2i", 0.0767, 0.636, 0.8744], ["N", "2i", 0.051, 0.3964, 0.323], ["N", "2i", 0.104, 0.1008, 0.1657], ["N", "2i", 0.1039, 0.708, 0.947], ["N", "2i", 0.1588, 0.366, 0.4119], ["N", "2i", 0.3153, 0.1542, 0.6695], ["N", "2i", 0.2873, 0.1474, 0.3539], ["N", "2i", 0.2994, 0.2154, 0.429], ["N", "2i", 0.3882, 0.7415, 0.391], ["N", "2i", 0.4152, 0.1937, 0.868], ["N", "2i", 0.4331, 0.6516, 0.1252]], "relaxed_in": "r²SCAN+rVV10", "starting_structure": "a calculated one from the Materials Cloud three-dimensional crystals database, as copied in the data set Massive Atomic Diversity"}, "ground_state": {"method": "r²SCAN+rVV10", "program": "dft", "energy_above_hull_meV_per_atom": 312, "magnetic_order": "none"}, "notes_on_the_results": {"notes": ["Without the coupling, neither edge is a threefold level that lies clear of the other bands, so no split-off energy is given."]}, "run_times": {"this_property": ["r²SCAN single point, 2 runs (50 atoms): 13 s (32 k-points) and 13 s (112 k-points) on 16 vCPUs.", "r²SCAN single point with band energies, 2 runs (50 atoms, 32 k-points): 15 s (bands at 44 k-points) and 38 s (bands at 131 k-points) on 16 vCPUs (Intel Xeon).", "r²SCAN+SOC single point with band energies (50 atoms, 32 k-points, with a search for the band edges over many further k-points): 56 s on 16 vCPUs (Intel Xeon).", "Together these used 36 vCPU-minutes."]}}